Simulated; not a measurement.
{"what": "the F 1s, Ga 2p, Zn 2p and O 1s XPS lines at a defect", "defect": "a vacancy of O", "passivant": "F", "place": "2.4 Å into the amorphous InGaZnO₄ from interface 1, amorphous InGaZnO₄ under amorphous Al₂O₃", "stack": "amorphous Al₂O₃ on amorphous InGaZnO₄", "series": ["XPS lines: F at the O vacancy of amorphous InGaZnO₄ in a stack of amorphous Al₂O₃ on amorphous InGaZnO₄, by its depth at interface 1, amorphous InGaZnO₄ under amorphous Al₂O₃", "XPS lines: F, at the vacancy that O74 leaves in a stack of amorphous Al₂O₃ on amorphous InGa₃Zn₂O₈, and in stacks made from the same glass, by the channel's share of In among In and Ga"], "model": "The clean cell has 270 atoms and is 11.0 × 11.0 Å in the plane. It repeats 14 Å of amorphous InGaZnO₄ and 11 Å of amorphous Al₂O₃, with no vacuum. The periodic stack has 14 Å of amorphous InGaZnO₄ and 11 Å of amorphous Al₂O₃, with two abrupt interfaces and no hydrogen. Both glasses were melted and quenched together, with walls to keep their cations from mixing, on the learned potential NEP89, and then annealed on the learned potential PET-MAD, while a restraint kept the layers from polarising along the normal. This one was chosen from 8 that r²SCAN relaxed, by their energies, gaps, built-in fields and odd coordinations. r²SCAN aged it by keeping whichever of 630 local disturbances lowered it, and relaxed its atoms and its period at a fixed area. The disorder of so small a cell leaves a built-in field of about 0.4 V/nm in the amorphous InGaZnO₄, in r²SCAN. It is one model of many possible local structures.", "method": "XPS binding energies by ΔSCF in VASP 6.6.1, with plane waves to 420 eV and PAW potentials, in the screened hybrid HSE06, the meta-GGA r²SCAN and the GGA PBEsol, each self-consistent. A binding energy is the total energy with one core electron taken from one atom, less the ground state's, with the atoms held. The valence electrons relax about the hole. The hole is spherical and has no spin, and the other core electrons are frozen, so there are no multiplets, spin–orbit splittings, satellites or widths. The structures were relaxed beforehand in our DFT code's HSE06. The runs have the one k-point (¼, ¼, ¼). The electron leaves the cell, and the hole's periodic images are removed by this study's own solution of Komsa and Pasquarello's model, with the layers' calculated optical permittivities. That leaves a lone hole at its nearest interface, with the thick layer on each side going on for ever, and with any layer of under 8.5 Å between them as it is. No layer has free carriers. The defect has the lowest form that a search found near its site, from starts that were built by rule or proposed by learned potentials. It's named as it was built, and its bonds show what it became. Only a few of the added and near atoms have a hole. Most near ones were picked for a bond to an added atom or for the largest change of their potential in our DFT code, so they aren't typical. Each charge has the spin that a search for lower electronic states found in our DFT code, and keeps it with the hole. Of the charges that stayed at the defect, those given are up to three that HSE06 has lowest as the Fermi level crosses the upper half of the gap of amorphous InGaZnO₄, with the one at its top, and the neutral one of a bare O vacancy. None under −4 was tried, and those over +4 only for some impurities and added protons. The defect's own images are removed by that model too, with static permittivities, and its cell is lined up with the clean stack at the far atoms. The PAW files are Al_GW, F, Ga_d, In_d, O and Zn. VASP's warning from BRMIX comes once, as a charged cell's run starts from neutral atoms' densities, and is harmless there. Where mixing didn't settle, a run went on by direct minimisation, and any error from FEXCP is that first try's.", "known_errors": "Against measurements, this study's HSE06 values (r²SCAN's at metals) were off on average by 0.32 eV (28.4%) in 55 shifts of atoms at interfaces or defects (with the right sign in 50 of the 51 of 0.3 eV or more), 0.33 eV (12.1%) in 16 shifts between layers (with the right sign in 16 of the 16 of 0.3 eV or more) and 0.42 eV (42% of a typical shift of 1 eV) in 38 lines counted from another element's or from a metal's Fermi level. Our marks are 25% with nine right signs in ten for each of the first two groups, and 0.5 eV for the third. By those, the first misses. Without GeO₂'s values, whose miss led us to change Ge's PAW file, the first group was 0.29 eV (26.6%) off, and the first misses. 49 more measured values have no calculated one. A measured peak's assignment to a bonding is itself often inferred, and some were measured on another shell, as Ga's and Ge's 3d. Of the shifts in the first two groups, Ga's 6 were 0.39 eV (55%) off, too small; O's 12 were 0.50 eV (32.1%) off. As a test of the frozen core, HSE06's shifts between gas molecules were set against all-electron ΔSCF in PySCF: F 1s was, on average over 9 shifts, 0.05 eV (3%) off, mostly too large; Ga 2p was, on average over 2 shifts, 0.08 eV (5%) too large; Zn 2p was, on average over 2 shifts, 0.07 eV (5%) too small; O 1s was, on average over 15 shifts, 0.02 eV (1%) off. In r²SCAN, a cell of twice the area moved six shifts in three clean stacks by up to 0.04 eV (4% of a shift of 1 eV), and a 4 × 4 mesh of k-points by up to 0.01. A shift between two layers includes this model's interface dipole. Its error can only be judged from the band offsets, which have the functional's own error too. In our DFT code's HSE06 its barrier for holes from amorphous InGaZnO₄ into amorphous Al₂O₃, as a mean over its interfaces, is 1.21 eV (127%) under one laboratory's measurement, and has the opposite sign, so which side's band edge is the higher is probably wrong here. Over this study's defects the size checks average 0.02, 0.03 and 0.07 eV at charges 0, ±1 and ±2 (about 9, 3 and 6% of the initial-state changes), though far-reaching forms have none. At ±3 and ±4, where few have one, the correction for the defect's images averages 0.4 eV (25%). No higher charge has one, so those are the least sure. ", "conventions": "A shift is positive where the binding energy is higher, and counts from a layer's mean line in the clean stack: Ga 2p, Zn 2p and O 1s from that of the amorphous InGaZnO₄ and O 1s from that of the amorphous Al₂O₃. A mean line is that of the layer's regular inner atoms, with their mean initial state and the mean screening of up to three of them. A shift's initial-state part is that of the core's Kohn–Sham level in the ground state, and its final-state part is the rest, which comes from how the hole is screened. Where both layers have an element, each atom's shift counts from the layer in which it lies. No shift between the two layers is given, since this model's interface dipole is probably far from a real stack's. Each binding energy is calculated as a difference from the same line in a gas, and put on an absolute scale by the measured F 1s at 694.23 eV in HF (as given in Huang, J. Chem. Theory Comput., 20, 7990, 2024), Zn 2p₃/₂ at 1029.1 eV in Zn (as given in J. Chem. Phys., 68, 696, 1978) and O 1s at 539.9 eV in H₂O (as given in Huang, J. Chem. Theory Comput., 20, 7990, 2024). A shift uses no measured value. The valence edge of amorphous InGaZnO₄ is its bulk's, at the layer's middle in the clean stack, in each functional's own bands, and a crystal's includes spin–orbit coupling. Its distance from this cell's last filled level is our DFT code's, with r²SCAN's for PBEsol. A measurement from the Fermi level is higher by that level's height over the edge. An IAO charge is an atom's charge in our DFT code's intrinsic atomic orbitals, in HSE06, without the hole. Atoms keep their numbers in the clean stack. A depth counts from the plane that divides two layers, which an interface's own atoms can lie on either side of. Interface 1 is amorphous InGaZnO₄ under amorphous Al₂O₃. Interface 2 is amorphous InGaZnO₄ over amorphous Al₂O₃. Added atoms follow the last. A change is an atom's binding energy with the defect, less its own in the clean stack. Places in Å count from the defect's centre, with z across the layers.", "mean_lines_of_the_clean_stack": [{"line": "Ga 2p", "layer": "amorphous InGaZnO₄", "inner_atoms": 11, "of_which_a_hole_counts_in_the_mean": 3, "shift_eV": "the zero", "Ga 2p binding energy from the valence edge of amorphous InGaZnO₄, less that of gaseous GaCl₃ from the vacuum, eV": {"HSE06": -11.14, "r²SCAN": -10.37, "PBEsol": -10.1}, "standard_deviation_of_their_initial_state_shifts_in_PBEsol_eV": 0.19, "slope_of_the_layer's_initial_state_shifts_along_z_in_PBEsol_eV_per_nm": -0.08, "part of the line that is screening by the other layers, in the continuum model, eV": 0.04}, {"line": "Zn 2p", "layer": "amorphous InGaZnO₄", "inner_atoms": 12, "of_which_a_hole_counts_in_the_mean": 3, "shift_eV": "the zero", "Zn 2p₃/₂ binding energy from the valence edge of amorphous InGaZnO₄, eV": {"HSE06": 1019.09, "r²SCAN": 1019.77, "PBEsol": 1019.91}, "standard_deviation_of_their_initial_state_shifts_in_PBEsol_eV": 0.21, "slope_of_the_layer's_initial_state_shifts_along_z_in_PBEsol_eV_per_nm": -0.08, "part of the line that is screening by the other layers, in the continuum model, eV": 0.03}, {"line": "O 1s", "layer": "amorphous InGaZnO₄", "inner_atoms": 45, "of_which_a_hole_counts_in_the_mean": 3, "shift_eV": "the zero", "O 1s binding energy from the valence edge of amorphous InGaZnO₄, eV": {"HSE06": 527.74, "r²SCAN": 528.57, "PBEsol": 528.93}, "standard_deviation_of_their_initial_state_shifts_in_PBEsol_eV": 0.34, "slope_of_the_layer's_initial_state_shifts_along_z_in_PBEsol_eV_per_nm": -0.08, "part of the line that is screening by the other layers, in the continuum model, eV": 0.02}, {"line": "O 1s", "layer": "amorphous Al₂O₃", "inner_atoms": 40, "of_which_a_hole_counts_in_the_mean": 3, "shift_eV": "the zero", "standard_deviation_of_their_initial_state_shifts_in_PBEsol_eV": 0.42, "slope_of_the_layer's_initial_state_shifts_along_z_in_PBEsol_eV_per_nm": 0.22, "part of the line that is screening by the other layers, in the continuum model, eV": -0.05}], "the_same_atoms_in_the_clean_stack": [{"atom": "Ga12", "place": "0.9 Å into the amorphous InGaZnO₄ from interface 1", "bonds_angstrom": {"O74": 1.863, "O83": 1.894, "O119": 1.935, "O259": 1.961, "O268": 2.02}, "iao_charge": 1.11, "Ga 2p shift, eV": {"HSE06": -0.21, "r²SCAN": -0.21, "PBEsol": -0.18}, "parts_of_PBEsol's_shift_eV": {"initial_state": -0.38, "final_state": 0.2}}, {"atom": "Zn44", "place": "1.8 Å into the amorphous InGaZnO₄ from interface 1", "bonds_angstrom": {"O193": 1.911, "O74": 1.959, "O264": 2.085, "O138": 2.104}, "iao_charge": 1.52, "Zn 2p shift, eV": {"HSE06": 0.26, "r²SCAN": 0.27, "PBEsol": 0.25}, "parts_of_PBEsol's_shift_eV": {"initial_state": 0.1, "final_state": 0.15}}, {"atom": "O268", "place": "0.7 Å into the amorphous InGaZnO₄ from interface 1", "bonds_angstrom": {"Ga3": 1.816, "Al180": 1.858, "Ga12": 2.02}, "bond_angles_degrees": [96, 97, 135], "iao_charge": -0.85, "O 1s shift, eV": {"HSE06": -0.33, "r²SCAN": -0.3, "PBEsol": -0.29}, "parts_of_PBEsol's_shift_eV": {"initial_state": -0.91, "final_state": 0.62}}], "with_the_defect": [{"charge": "+1", "net_spin_moment_mu_B": 0, "Fermi levels at which our DFT code's HSE06 has it lowest of the charges that stayed at the defect, in eV over the valence edge of amorphous InGaZnO₄ where that layer comes nearest, in a gap of 2.62 eV": [0.0, 2.62], "place": "2.3 Å into the amorphous InGaZnO₄ from interface 1", "new_bonds_angstrom": {"Ga12–F271": 1.91, "Zn44–F271": 2.09}, "atoms_with_a_hole": [{"atom": "F271", "which": "added", "place": "2.3 Å into the amorphous InGaZnO₄ from interface 1", "bonds_angstrom": {"Ga12": 1.906, "Zn44": 2.089}, "bond_angles_degrees": [115], "iao_charge": -0.58, "F 1s binding energy from the valence edge of amorphous InGaZnO₄, eV": {"HSE06": 682.97, "r²SCAN": 683.82, "PBEsol": 683.88}}, {"atom": "Ga12", "which": "bonded to the added F", "place": "0.8 Å into the amorphous InGaZnO₄ from interface 1", "bonds_angstrom": {"O83": 1.859, "F271": 1.906, "O119": 1.907, "O268": 1.925, "O259": 1.929}, "iao_charge": 1.18, "Ga 2p shift, eV": {"HSE06": 0.53, "r²SCAN": 0.5, "PBEsol": 0.46}, "parts_of_PBEsol's_shift_eV": {"initial_state": 0.09, "final_state": 0.37}, "change_eV": {"HSE06": 0.74, "r²SCAN": 0.71, "PBEsol": 0.64}, "parts_of_PBEsol's_change_eV": {"initial_state": 0.47, "final_state": 0.17}}, {"atom": "Zn44", "which": "bonded to the added F", "place": "1.8 Å into the amorphous InGaZnO₄ from interface 1", "bonds_angstrom": {"O193": 1.886, "O138": 1.975, "O264": 2.067, "F271": 2.089}, "iao_charge": 1.53, "Zn 2p shift, eV": {"HSE06": 0.92, "r²SCAN": 0.9, "PBEsol": 0.81}, "parts_of_PBEsol's_shift_eV": {"initial_state": 0.54, "final_state": 0.27}, "change_eV": {"HSE06": 0.66, "r²SCAN": 0.62, "PBEsol": 0.56}, "parts_of_PBEsol's_change_eV": {"initial_state": 0.44, "final_state": 0.12}}, {"atom": "O268", "which": "2.7 Å from the defect's centre", "place": "0.7 Å into the amorphous InGaZnO₄ from interface 1", "bonds_angstrom": {"Ga3": 1.784, "Al180": 1.922, "Ga12": 1.925}, "bond_angles_degrees": [96, 117, 131], "iao_charge": -0.81, "O 1s shift, eV": {"HSE06": 0.64, "r²SCAN": 0.63, "PBEsol": 0.58}, "parts_of_PBEsol's_shift_eV": {"initial_state": -0.12, "final_state": 0.7}, "change_eV": {"HSE06": 0.97, "r²SCAN": 0.93, "PBEsol": 0.87}, "parts_of_PBEsol's_change_eV": {"initial_state": 0.79, "final_state": 0.08}}], "near_atoms_angstrom": {"F271": [0.0, 0.0, 0.0], "Ga12": [-1.01, -0.57, 1.51], "Zn44": [1.95, 0.62, 0.43], "O268": [0.04, -2.18, 1.52], "Ga3": [1.1, -2.48, 0.12], "O138": [2.51, -1.24, 0.09], "O81": [-1.23, 0.07, -2.55], "O83": [-1.7, 1.08, 2.04], "Ga10": [0.66, 0.55, -2.8], "O253": [-1.06, 2.74, -0.22], "Zn53": [-1.56, 1.84, -1.81], "O193": [2.04, 2.5, 0.32], "O259": [-0.13, -0.46, 3.23], "O104": [2.43, 0.67, -2.08], "Zn41": [-0.96, -2.14, -2.38], "O132": [0.96, -1.36, -2.93], "O119": [-2.72, -1.41, 1.52]}, "PBEsol's initial-state changes of the near atoms' lines, with no hole, eV": {"Ga12 2p": 0.47, "Zn44 2p": 0.44, "O268 1s": 0.79, "Ga3 2p": 0.56, "O138 1s": 0.65, "O81 1s": 0.21, "O83 1s": 0.25, "Ga10 2p": 0.2, "O253 1s": 0.16, "Zn53 2p": 0.15, "O193 1s": 0.28, "O259 1s": 0.29, "O104 1s": 0.27, "Zn41 2p": 0.26, "O132 1s": 0.24, "O119 1s": 0.28}}], "agreement_of_the_functionals_on_the_changes": {"margin": 0.1, "all methods": {"on_each_atom's_sign": {"agree": 3, "disagree": 0}, "on_each_pair's_order": {"agree": 2, "disagree": 0, "too_close_to_tell": 1}}, "r²SCAN against HSE06": {"on_each_atom's_sign": {"agree": 3, "disagree": 0}, "on_each_pair's_order": {"agree": 2, "disagree": 0, "too_close_to_tell": 1}, "mean_difference": -0.0367, "mean_absolute_difference_as_percent_of_the_mean_size": 4.6, "mean_absolute_difference_in_changes_between_atoms_as_percent_of_their_mean_size": 3.2}, "PBEsol against HSE06": {"on_each_atom's_sign": {"agree": 3, "disagree": 0}, "on_each_pair's_order": {"agree": 2, "disagree": 0, "too_close_to_tell": 1}, "mean_difference": -0.1, "mean_absolute_difference_as_percent_of_the_mean_size": 12.7, "mean_absolute_difference_in_changes_between_atoms_as_percent_of_their_mean_size": 0.0}}, "median minutes for one hole on 32 CPUs, with each functional starting from the last one's orbitals": {"PBEsol": 6.3, "r²SCAN": 5.7, "HSE06": 57.6}, "run_times": ["single points of the ground state in VASP, in PBEsol, then r²SCAN, then HSE06, 2 runs (270 atoms): 4,530 to 6,063 s each on 32 vCPUs (AMD EPYC).", "single points with a core hole in VASP, in PBEsol, then r²SCAN, then HSE06, 19 runs (270 atoms): 3,482 to 7,110 s each on 32 vCPUs (AMD EPYC)."]}